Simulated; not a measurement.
{"formula": "Sr2AuIn", "space_group": "P4/mmm", "property": "optical response and colour of a metal", "method": {"name": "r²SCAN", "program": "dft", "known_error": "In our tests on 21 metals, its reflectance near 633 nm missed the measured one by 4 percentage points in the median, but by 19 to 28 in copper, TiN and AuAl₂, and in an earlier test by 38 in VN."}, "notes": ["The spectrum is that of independent particles, without local fields or spin–orbit coupling. The free electrons' damping isn't calculated, but taken as 0.1 eV. The transitions between bands are smeared by 0.1 eV, and their lifetimes, which would smooth peaks and dips, are left out.", "A reflectance is a flat surface's at normal incidence, and the colour is that of its mirror reflection in daylight. They and ε are means over polarisations. The film is free-standing and has that mean ε, and the sunlight is AM1.5G. The sphere is far smaller than the wavelength, and a value for a range is a mean over photon energy.", "r²SCAN puts the filled d bands of Au too high, so any transitions from them begin too low, in a true metal by some tenths of an eV.", "The lowest plasmon is taken as the first energy at which ε₁ rises through zero with an ε₂ under 2, or under 5 if that zero is sharp. The strongest peak of energy loss can lie far higher. Over 8 eV ε₁ often grazes zero, so the plasmon can be many eV wide, and another zero could have counted. Its energy hasn't been tested against measurement."], "values": {"unscreened_plasma_energy_of_free_electrons_eV": 4.6, "least_unscreened_plasma_energy_over_polarisations_eV": 3.86, "polarisation_of_plasmon_and_onset": "across c", "lowest_plasmon_eV": 10.11, "interband_onset_eV": null, "reflectance_percent": {"450 nm": 48, "550 nm": 49, "633 nm": 58, "650 nm": 61}, "permittivity_at_633_nm": {"ε1": -5.5, "ε2": 7.1}, "interband_ε2": {"0.5 eV": 68, "0.75 eV": 48, "1 eV": 28, "1.25 eV": 13, "1.5 eV": 9.7, "2 eV": 7.0, "3 eV": 5.6, "5 eV": 3.7}, "plasmonic_quality_−ε1/ε2_at_633_nm": 0.77, "colour_CIELAB": {"L*": 76, "a*": 5, "b*": 3, "C*": 6}, "sunlight_absorbed_by_an_opaque_piece_percent": 34, "daylight_through_a_10_nm_film_percent": 48, "width_of_hyperbolic_range_eV": 0.0, "absorption_of_a_small_sphere_in_water_um2_per_um3": {"400 to 700 nm": 37, "700 to 1350 nm": 5.9}, "mean_interband_ε2_from_800_to_2500_nm": 31}, "structure": {"cell": {"a": 3.829, "c": 8.319}, "sites": [["Sr", "2g", 0, 0, 0.2291], ["Au", "1c", 0.5, 0.5, 0], ["In", "1d", 0.5, 0.5, 0.5]], "relaxed_in": "r²SCAN", "starting_structure": "a calculated one from the Alexandria database"}, "ground_state": {"method": "r²SCAN", "program": "dft", "energy_above_hull_meV_per_atom": 58, "magnetic_order": "none"}, "notes_on_the_results": {"notes": ["The free electrons' plasma energy is 4.60 eV (4.9 across c and 3.9 along c). The plasmon is given for light polarised across c, where the crystal conducts best. That polarisation's ε₁ first rises through zero at 4.82 eV, but with an ε₂ of 3.1 that is too damped to count as a plasmon. With such a loss a zero counts only if its width is under a fifth of its energy, and this one's width is 2.61 eV. The lowest zero that is sharp, or has little loss, is the plasmon at 10.11 eV.", "Up to 8 eV, the mean ε₂ of the transitions between bands has a local peak of 4.0 at 5.2 eV. For light polarised across c, the ε₂ of the transitions between bands is already over 1 at 0.3 eV, the lowest energy that is looked at, so no onset is given. A clear window, in which it stays under 1 just above the plasmon, is looked for only where the plasmon lies under 5 eV.", "At 633 nm, depending on the polarisation, it reflects 56% across c and 61% along c, a contrast of 5 points.", "Between 0.5 and 5 eV, a small sphere of it in water absorbs with its most prominent peak at 4.18 eV, where its cross-section for each volume is 85 μm² per μm³ and ε is −1.9 + 3.6i for the polarisation that absorbs most. The sphere's plasmon needs ε₁ near −3.5 and a small ε₂.", "From 4.04 eV to 4.77 eV, ε₁ is negative for one polarisation and positive for another, and that is the widest of several such stretches. But to count as hyperbolic it has to be larger in size than ε₂ in both, and no such range is 0.05 eV wide. Within that stretch it comes nearest at 4.37 eV, where ε is −1.2 + 3.1i across c and 1.2 + 3.2i along c."]}, "run_times": {"this_property": ["r²SCAN single point with independent-particle optics (4 atoms, 486 k-points, 72 bands, k·p interpolation between the k-points): 47 s on 4 vCPUs (AMD EPYC)."]}}